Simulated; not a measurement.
{"formula": "SbAsO3", "space_group": "P2_1/c", "property": "point defect", "of": {"defect": "O vacancy", "site": ["O", "4e", 0.1369, 0.2102, 0.5687]}, "method": {"name": "r²SCAN+rVV10 supercell at one k-point, searched from several starting structures in PBEsol, corrected for its size, and set against HSE06's band edges", "program": "VASP 6.6.1, with our DFT code for the band edges and the permittivity, and pydefect 0.10.1 for the correction", "known_error": "Seven anion vacancies' levels were 0.6 eV from measured ones on average; formation energies were 0.5 eV off for Schottky and Frenkel pairs, nearly all in halides, and a like calculation of neutral oxygen vacancies was 0.8 eV off."}, "notes": ["Charges from +2 to −4 were calculated, in a supercell of 80 atoms whose images lie 10.2 Å apart. There, at one mean-value k-point, away from Γ, VASP relaxed 22 defect structures with PBEsol, and then, with r²SCAN+rVV10, the best at each charge that the defect held. A relaxation stops, often at its first step in the second functional, once it is predicted to gain under 4 meV more in the first or 8 meV in the second, and that gain is counted. One that runs out of steps may have up to 50 meV left. The size correction (after Kumagai and Oba) uses a static permittivity of 7.3 to 11.3 by axis. Of three sites it is on the one that is lowest at a charge of +2, by 0.12 and 0.56 eV in PBEsol. Its other charges were started only there, and on another site its levels may differ.", "The remaining notes are on the crystal's structure and ground state.", "The gap in r²SCAN+rVV10 is typically 20 to 30% too narrow, by our tests."], "caution": "Some of these results are doubtful; see the notes after them.", "structure": {"cell": {"a": 4.553, "b": 13, "c": 6.735, "beta": 127.26}, "sites": [["Sb", "4e", 0.1846, 0.1444, 0.1772], ["As", "4e", 0.2801, 0.094, 0.7442], ["O", "4e", 0.0162, 0.5935, 0.6658], ["O", "4e", 0.1369, 0.2102, 0.5687], ["O", "4e", 0.3452, 0.6396, 0.4526]], "relaxed_in": "r²SCAN+rVV10", "starting_structure": "a measured one from the Crystallography Open Database"}, "values": {"host_band_gap_eV": 4.5, "stable_charges": [2, 0, -2], "further_charges_may_be_stable": true, "transition_levels": [{"charges": "+2/0", "above_valence_band_eV": 1.58, "below_conduction_band_eV": 2.92}, {"charges": "0/-2", "above_valence_band_eV": 3.67, "below_conduction_band_eV": 0.82}], "formation_energy_with_fermi_level_at_valence_band_top_eV": {"+2": -2.07, "+1": -0.3, "0": 1.09, "-1": 5.17, "-2": 8.44}, "formation_energy_with_fermi_level_in_mid_gap_eV": 1.09, "growth_for_these_energies": {"favours_the_defect": "most", "chemical_potentials_from_elements_at_0_K_eV": {"O": -2.22}, "in_equilibrium_with": ["elemental As", "solid Sb₂O₃ from the Materials Project"]}, "opposite_growth": {"chemical_potentials_from_elements_at_0_K_eV": {"O": -2.02}, "in_equilibrium_with": ["solid As₂O₃ from the Materials Project", "solid SbO₂ from the Materials Project"], "adds_to_formation_energy_eV": 0.2}, "capture_of_a_carrier": {"charge_before": 2, "captures": "electron", "zero_phonon_line_eV": 2.73, "relaxation_energy_eV": 1.73, "mean_phonon_energy_meV": 23, "huang_rhys_factor": 76.7, "classical_barrier_to_nonradiative_capture_eV": 0.15, "emission_peak_if_radiative_eV": 1.0, "emission_width_at_300_K_eV": 0.73}}, "ground_state": {"method": "r²SCAN+rVV10", "program": "our DFT code", "energy_above_hull_meV_per_atom": 0, "magnetic_order": "none"}, "notes_on_the_results": {"notes": ["Aligned by the mean electrostatic potential, HSE06's valence-band top lies 0.44 eV below r²SCAN+rVV10's, and its conduction-band bottom 0.31 eV above r²SCAN+rVV10's, whose gap is 3.76 eV with the supercell's settings. These values leave out spin–orbit coupling, which narrows the ground state's gap by 0.03 eV. Unless it is said below, a deep level stays put while those edges move, so its depth changes by that edge's shift.", "The level (+2/0) takes more than one electron at once (negative U), and there the charge +1 lies 0.18 eV higher. The level (0/−2) takes more than one electron at once (negative U), and there the charge −1 lies 0.40 eV higher.", "At a charge of +2, its nearest As (at first 1.78 Å away) moves about 0.55 Å outwards, and its nearest Sb (at first 1.99 Å away) moves about 0.7 Å outwards. At a charge of 0, its nearest As (at first 1.78 Å away) moves about 0.4 Å inwards, and its nearest Sb (at first 1.99 Å away) moves about 0.1 Å inwards. At a charge of −2, one As atom nearby moves 1.1 Å towards the site, and then has 1 O at 1.93 Å. At a charge of −3, with one unpaired electron and 62% of the atoms' spin on one As, one As atom nearby moves 1.4 Å, into the empty site, and then has 2 Sb at 2.53 to 2.85 Å and 3 O at 2.76 to 2.99 Å. At a charge of −4, one As atom nearby moves 1.5 Å, into the empty site, and then has 2 Sb at 2.46 to 2.68 Å and 2 O at 2.85 to 3.00 Å.", "At a charge of +2 the defect can capture an electron from the conduction-band bottom, which frees 2.73 eV. The atoms then move, by 13.1 amu^½ Å in mass-weighted distance, and give 1.73 eV to phonons, so the emission peaks at 1.00 eV. By the forces that set off that motion, the phonons' mean energy is 23 meV, and so the Huang–Rhys factor is 77. That makes the band 0.46 eV wide at half its height in the cold, and 0.73 eV at 300 K. The two states' parabolas cross 0.15 eV up, which is the classical barrier to capture without light. Any error in HSE06's gap passes into these energies. This capture is at the level (+2/+1), 1.77 eV above the valence-band top and 2.73 eV below the conduction-band bottom. That isn't among the levels above, since the state at a charge of +1 misses being stable by 0.18 eV where it comes nearest. In that state, with one unpaired electron and 64% of the atoms' spin on one As, one Sb and one O, its nearest As (at first 1.78 Å away) moves about 0.4 Å inwards, and its nearest Sb (at first 1.99 Å away) moves about 0.05 Å outwards. Stiff modes rule the phonons' mean energy, so the Huang–Rhys factor is a lower bound. The electron is taken from its band's edge, though by this method it first traps itself in this crystal, by 0.26 eV, which would lower the zero-phonon line by as much. In our tests in GaN, this method's emission peaks were 0.15 to 0.9 eV too low.", "At a charge of −3 or −4 the defect has more electrons than its kind usually holds. The extra electrons may be trapped on the host's atoms beside it, and no run shows whether they would be lower if trapped far away.", "A charge more negative than −2 would be unusual for this defect, and isn't counted. Whether a charge more negative than −2 is stable isn't known, since that turns on an energy that this method can't give.", "These numbers aren't settled, and are only for information. With the Fermi level at the valence-band top, the formation energy came out at 12.68 eV at a charge of −3 and 16.95 eV at −4. Counted from the valence-band top, the runs put the level (−2/−3) at 4.24 eV and the level (−3/−4) at 4.27 eV.", "O₂ is taken as no richer than at 1000 K and 1 bar, and all else is at 0 K. With the Fermi level less than 1.04 eV above the valence-band top, or less than 0.28 eV below the conduction-band bottom, its energy is below zero, so it would form until it had pushed the Fermi level back.", "At a charge of −3 and −4 it has in effect become As on O's site beside a vacancy of As. No barrier to that change was calculated, so a plain vacancy may persist, with other levels. Only the nearest neighbours are listed, so longer bonds may be left out. HSE06 often makes so wide a gap too narrow, by a few tenths of an eV or, in the widest, by over 2 eV, so levels may lie further from one edge or both than is given, and one just inside the true gap may be missed. The edges' error also passes into the formation energies of charged states, and of those with a shallow or localised carrier."]}, "run_times": {"this_property": ["Our DFT code, r²SCAN single point (20 atoms, 30 k-points): 13 s on 4 vCPUs (AMD EPYC).", "Our DFT code, r²SCAN single point (20 atoms, 112 k-points): 9 s on 16 vCPUs (AMD EPYC).", "Our DFT code, r²SCAN single point with band energies, 2 runs (20 atoms, 30 k-points): 9 s (bands at 48 k-points) and 10 s (bands at 83 k-points) on 16 vCPUs (AMD EPYC).", "Our DFT code, r²SCAN single point with band energies, 2 runs (20 atoms): 17 s (30 k-points, bands at 20 k-points) and 18 s (72 k-points, bands at 4 k-points) on 4 vCPUs (AMD EPYC).", "Our DFT code, HSE06 single point with band energies (20 atoms, 16 k-points, bands at 3 k-points): 73 s on 16 vCPUs (AMD EPYC).", "Our DFT code, r²SCAN DFPT Γ-point phonons, permittivity and Born charges with their ground state (20 atoms, 30 k-points, further k-points of its own for the field's response): 62 s on 16 vCPUs (AMD EPYC).", "pydefect, finite-size charge corrections, 26 runs: 2 to 3 s each on 4 vCPUs, summing to 71 s.", "Its runs, timed or not, include those on the perfect crystal, and any on an element, but not those behind its hull of competing phases."]}}